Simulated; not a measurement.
{"formula": "Rh3Te2", "space_group": "Cmcm", "property": "surface energy and work function", "of": {"face": "(1 0 0)", "termination": "Rh3Te2, with Rh3Te2 at 1.85 Å beneath it as cut"}, "method": {"name": "r²SCAN on a slab", "program": "dft", "known_error": "In our r²SCAN tests, work functions were 0.2 eV too low on average and up to 0.7 (37 faces of 16 crystals), and five elements' mean surface energies within 21% of measurement; compounds' are untested."}, "notes": ["The surface stress is rough: in our test on one face of a metal, it went from 0.8 to 1.9 N/m with the mesh and the thickness.", "The cut breaks 24.7 Rh–Te (2.64 to 2.78 Å) and 4.1 Rh–Rh (3.05 Å) bonds per nm², for the two new faces together.", "The slab is bare and stoichiometric. A learned potential (PET-OMat) chose its cut and starting positions, from which r²SCAN relaxed it. A reconstruction may have been missed, and no other thickness was tried.", "The values leave out spin–orbit coupling.", "The remaining notes are on the crystal's structure and ground state.", "A real form can lie above another if it is made at high pressure or temperature. DFT can also misrank two forms, as r²SCAN puts rutile above anatase, and hcp Co above bcc."], "structure": {"cell": {"a": 3.705, "b": 12.541, "c": 7.763}, "sites": [["Rh", "4c", 0, 0.4635, 0.25], ["Rh", "8f", 0, 0.3391, 0.5599], ["Te", "4a", 0, 0, 0], ["Te", "4c", 0, 0.2535, 0.25]], "relaxed_in": "r²SCAN", "starting_structure": "a measured one from the Crystallography Open Database", "slab": {"atoms": 60, "thickness_A": 11.1, "surface_cell": {"a": 7.76, "b": 12.54, "gamma": 90.0}}}, "values": {"surface_energy_J_per_m2": 0.83, "work_function_eV": 4.73, "tensile_surface_stress_averaged_over_directions_N_per_m": 0.5, "outer_atoms_move_out_from_slab_middle_A": {"Te": {"least": -0.12, "greatest": 0.17}, "Rh": -0.24}}, "ground_state": {"method": "r²SCAN", "program": "dft", "energy_above_hull_meV_per_atom": 36, "magnetic_order": "none"}, "notes_on_the_results": {"notes": ["The remaining notes are on the crystal's structure and ground state.", "Another structure of this formula, one from Alexandria in space group P2_1/m, lies 26 meV per atom below the crystal."]}, "run_times": {"this_property": ["The learned potential PET-OMat, first guess at the structure, which DFT may not use (10 atoms): 8 s on 4 vCPUs (Intel Xeon).", "The learned potential PET-OMat, screening and relaxations of candidate slabs, 3 runs (at most 112 atoms): from 35 s (1 face) to 8.1 min (13 faces) on 16 vCPUs (AMD EPYC), summing to 9.6 min.", "r²SCAN relaxation in a fixed cell (30 atoms, 30 k-points, cell with vacuum, 7 steps): 74 s on 16 vCPUs (AMD EPYC).", "r²SCAN single point (30 atoms, 63 k-points, cell with vacuum): 65 s on 16 vCPUs (AMD EPYC).", "r²SCAN single point, 2 runs (10 atoms): 90 s (1,197 k-points) and 5.6 min (1,225 k-points) on 4 vCPUs.", "r²SCAN relaxation in a fixed cell, 2 runs (cell with vacuum): 57 s (60 atoms, 15 k-points, 7 steps) and 75 s (40 atoms, 30 k-points, 4 steps) on 16 vCPUs (AMD EPYC).", "r²SCAN single point, 3 runs: from 41 s (20 atoms, 648 k-points) to 91 s (40 atoms, 72 k-points, cell with vacuum) on 16 vCPUs (AMD EPYC), summing to 3.2 min.", "Together these used 5.1 vCPU-hours.", "These runs were for 3 cuts of its faces together."]}}